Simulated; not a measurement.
{"formula": "Sr2NdSbO6", "space_group": "P2_1/c", "property": "shifts of the vibrations at Γ with pressure", "method": {"name": "harmonic modes at Γ, from force constants by perturbation theory in r²SCAN, in cells with 2% less and more volume, with the shape and atoms relaxed", "program": "Our DFT code, with our own scripts for the modes and their slopes", "known_error": "In our tests on 14 insulators without moments, half of 62 measured slopes, all under 10 cm⁻¹ per GPa, were met within 0.4, and nine in ten within 1.1."}, "notes": ["A Grüneisen parameter is −d ln ν/d ln V, and a slope is that times the frequency over the bulk modulus, both at zero pressure and 0 K.", "In our tests, two codes' Grüneisen parameters differed by up to 0.15 for lines above 170 cm⁻¹, and mostly by up to 0.4 for those from 90 to 150, and none under 90 was compared. For a line near 90 cm⁻¹ that pressure softens fast, they were −5.9 and −4.4.", "Polar modes are taken at their transverse frequencies.", "The cell's angles change too, so the axes' changes needn't add up to the volume's.", "Our tests of these vibrations against measurement had no crystal with a partly filled 4f shell in the core.", "The values leave out spin–orbit coupling.", "The remaining notes are on the crystal's structure and ground state.", "Nd is calculated as trivalent, with its 4f electrons held in the core, so their moment and levels are left out. Its PAW file is pslibrary's, regenerated with an added f projector that was set by agreement with VASP.", "The gap in r²SCAN is usually too narrow, but the 4f levels that are left out, above all Pr's and Tb's, can really lie inside a wide gap, and make the real one narrower still.", "The ground state's values with spin–orbit coupling are our DFT code's without it, plus the changes that VASP finds in r²SCAN, since our DFT code can't add it with our PAW files that hold 4f electrons in the core."], "caution": "The crystal's structure or ground state is in some doubt; see the notes after the results.", "structure": {"cell": {"a": 5.883, "b": 6, "c": 10.21, "beta": 124.8}, "sites": [["Sr", "4e", 0.2612, 0.0418, 0.75], ["Nd", "2a", 0, 0, 0], ["Sb", "2d", 0.5, 0, 0.5], ["O", "4e", 0.1817, 0.0314, 0.2716], ["O", "4e", 0.2735, 0.6894, 0.045], ["O", "4e", 0.3669, 0.2281, 0.0513]], "relaxed_in": "r²SCAN", "starting_structure": "a calculated one from the Open Quantum Materials Database"}, "values": {"highest_mode_slope_cm-1_per_GPa": 6.4, "highest_mode_gruneisen_parameter": 1.21, "least_gruneisen_parameter_of_modes_from_50_cm-1": 0.1, "modes": [{"frequency_cm-1": 83, "symmetry": "Au", "allowed_in": "infrared", "gruneisen_parameter": 1.2, "slope_cm-1_per_GPa": 0.7, "kinetic_energy_and_motion": "Nd 37%, Sr 36%"}, {"frequency_cm-1": 88, "symmetry": "Bu", "allowed_in": "infrared", "gruneisen_parameter": 2.2, "slope_cm-1_per_GPa": 1.4, "kinetic_energy_and_motion": "Nd 52%, Sr 31%"}, {"frequency_cm-1": 97, "symmetry": "Au", "allowed_in": "infrared", "gruneisen_parameter": 1.5, "slope_cm-1_per_GPa": 1.1, "kinetic_energy_and_motion": "Sr 69%, Nd 16%"}, {"frequency_cm-1": 106, "symmetry": "Ag", "allowed_in": "Raman", "gruneisen_parameter": 2.0, "slope_cm-1_per_GPa": 1.5, "kinetic_energy_and_motion": "Sr 88%"}, {"frequency_cm-1": 107, "symmetry": "Bu", "allowed_in": "infrared", "gruneisen_parameter": 1.3, "slope_cm-1_per_GPa": 1.0, "kinetic_energy_and_motion": "Sr 42%, Sb 30%, O 27%"}, {"frequency_cm-1": 112, "symmetry": "Ag", "allowed_in": "Raman", "gruneisen_parameter": 2.9, "slope_cm-1_per_GPa": 2.4, "kinetic_energy_and_motion": "Sr 54%, O 46%"}, {"frequency_cm-1": 113, "symmetry": "Bg", "allowed_in": "Raman", "gruneisen_parameter": 1.6, "slope_cm-1_per_GPa": 1.3, "kinetic_energy_and_motion": "Sr 87%"}, {"frequency_cm-1": 120, "symmetry": "Au", "allowed_in": "infrared", "gruneisen_parameter": 1.8, "slope_cm-1_per_GPa": 1.6, "kinetic_energy_and_motion": "Sr 56%, Sb 23%"}, {"frequency_cm-1": 121, "symmetry": "Ag", "allowed_in": "Raman", "gruneisen_parameter": 2.7, "slope_cm-1_per_GPa": 2.4, "kinetic_energy_and_motion": "Sr 91%"}, {"frequency_cm-1": 125, "symmetry": "Au", "allowed_in": "infrared", "gruneisen_parameter": 0.1, "slope_cm-1_per_GPa": 0.1, "kinetic_energy_and_motion": "Nd 68%, Sb 22%"}, {"frequency_cm-1": 130, "symmetry": "Bu", "allowed_in": "infrared", "gruneisen_parameter": 2.2, "slope_cm-1_per_GPa": 2.1, "kinetic_energy_and_motion": "Sr 56%, Nd 20%"}, {"frequency_cm-1": 138, "symmetry": "Bg", "allowed_in": "Raman", "gruneisen_parameter": 2.0, "slope_cm-1_per_GPa": 2.0, "kinetic_energy_and_motion": "Sr 76%, O 24%"}, {"frequency_cm-1": 144, "symmetry": "Bg", "allowed_in": "Raman", "gruneisen_parameter": 2.7, "slope_cm-1_per_GPa": 2.9, "kinetic_energy_and_motion": "Sr 87%"}, {"frequency_cm-1": 145, "symmetry": "Bu", "allowed_in": "infrared", "gruneisen_parameter": 2.3, "slope_cm-1_per_GPa": 2.4, "kinetic_energy_and_motion": "Sr 60%, Nd 16%"}, {"frequency_cm-1": 148, "symmetry": "Au", "allowed_in": "infrared", "gruneisen_parameter": 2.5, "slope_cm-1_per_GPa": 2.7, "kinetic_energy_and_motion": "Sr 61%, Nd 15%"}, {"frequency_cm-1": 156, "symmetry": "Bg", "allowed_in": "Raman", "gruneisen_parameter": 1.4, "slope_cm-1_per_GPa": 1.7, "kinetic_energy_and_motion": "O 67%, Sr 33%; turns SbO₆ groups"}, {"frequency_cm-1": 171, "symmetry": "Au", "allowed_in": "infrared", "gruneisen_parameter": 1.08, "slope_cm-1_per_GPa": 1.4, "kinetic_energy_and_motion": "Nd 34%, Sb 33%, O 30%"}, {"frequency_cm-1": 177, "symmetry": "Ag", "allowed_in": "Raman", "gruneisen_parameter": 2.25, "slope_cm-1_per_GPa": 2.9, "kinetic_energy_and_motion": "Sr 51%, O 49%"}, {"frequency_cm-1": 178, "symmetry": "Bg", "allowed_in": "Raman", "gruneisen_parameter": 1.87, "slope_cm-1_per_GPa": 2.4, "kinetic_energy_and_motion": "O 98%; turns SbO₆ groups"}, {"frequency_cm-1": 181, "symmetry": "Bu", "allowed_in": "infrared", "gruneisen_parameter": 1.5, "slope_cm-1_per_GPa": 2.0, "kinetic_energy_and_motion": "Nd 50%, O 29%, Sb 20%"}, {"frequency_cm-1": 182, "symmetry": "Bu", "allowed_in": "infrared", "gruneisen_parameter": 1.06, "slope_cm-1_per_GPa": 1.4, "kinetic_energy_and_motion": "Nd 62%, O 23%"}, {"frequency_cm-1": 195, "symmetry": "Au", "allowed_in": "infrared", "gruneisen_parameter": 1.84, "slope_cm-1_per_GPa": 2.6, "kinetic_energy_and_motion": "Nd 43%, Sb 29%, O 28%"}, {"frequency_cm-1": 203, "symmetry": "Ag", "allowed_in": "Raman", "gruneisen_parameter": 1.21, "slope_cm-1_per_GPa": 1.8, "kinetic_energy_and_motion": "O 88%; turns SbO₆ groups"}, {"frequency_cm-1": 203, "symmetry": "Au", "allowed_in": "infrared", "gruneisen_parameter": 1.44, "slope_cm-1_per_GPa": 2.1, "kinetic_energy_and_motion": "O 43%, Nd 30%, Sr 23%"}, {"frequency_cm-1": 204, "symmetry": "Bu", "allowed_in": "infrared", "gruneisen_parameter": 2.23, "slope_cm-1_per_GPa": 3.3, "kinetic_energy_and_motion": "Nd 31%, O 28%, Sr 28%"}, {"frequency_cm-1": 244, "symmetry": "Au", "allowed_in": "infrared", "gruneisen_parameter": 0.98, "slope_cm-1_per_GPa": 1.8, "kinetic_energy_and_motion": "O 79%; bends SbO₆ groups"}, {"frequency_cm-1": 252, "symmetry": "Bg", "allowed_in": "Raman", "gruneisen_parameter": 2.23, "slope_cm-1_per_GPa": 4.1, "kinetic_energy_and_motion": "O 88%; turns SbO₆ groups"}, {"frequency_cm-1": 256, "symmetry": "Au", "allowed_in": "infrared", "gruneisen_parameter": 1.16, "slope_cm-1_per_GPa": 2.2, "kinetic_energy_and_motion": "O 86%; bends SbO₆ groups"}, {"frequency_cm-1": 261, "symmetry": "Ag", "allowed_in": "Raman", "gruneisen_parameter": 2.16, "slope_cm-1_per_GPa": 4.1, "kinetic_energy_and_motion": "O 97%; turns SbO₆ groups"}, {"frequency_cm-1": 269, "symmetry": "Bu", "allowed_in": "infrared", "gruneisen_parameter": 0.67, "slope_cm-1_per_GPa": 1.3, "kinetic_energy_and_motion": "O 84%; bends SbO₆ groups"}, {"frequency_cm-1": 270, "symmetry": "Bu", "allowed_in": "infrared", "gruneisen_parameter": 0.88, "slope_cm-1_per_GPa": 1.7, "kinetic_energy_and_motion": "O 80%; bends SbO₆ groups"}, {"frequency_cm-1": 300, "symmetry": "Au", "allowed_in": "infrared", "gruneisen_parameter": 1.81, "slope_cm-1_per_GPa": 4.0, "kinetic_energy_and_motion": "O 92%; bends SbO₆ groups"}, {"frequency_cm-1": 324, "symmetry": "Bu", "allowed_in": "infrared", "gruneisen_parameter": 1.43, "slope_cm-1_per_GPa": 3.4, "kinetic_energy_and_motion": "O 76%, Sb 19%; bends SbO₆ groups"}, {"frequency_cm-1": 329, "symmetry": "Au", "allowed_in": "infrared", "gruneisen_parameter": 0.67, "slope_cm-1_per_GPa": 1.6, "kinetic_energy_and_motion": "O 50%, Sb 47%; bends SbO₆ groups"}, {"frequency_cm-1": 344, "symmetry": "Bu", "allowed_in": "infrared", "gruneisen_parameter": 1.11, "slope_cm-1_per_GPa": 2.8, "kinetic_energy_and_motion": "O 65%, Sb 32%; bends SbO₆ groups"}, {"frequency_cm-1": 345, "symmetry": "Ag", "allowed_in": "Raman", "gruneisen_parameter": 0.89, "slope_cm-1_per_GPa": 2.2, "kinetic_energy_and_motion": "O 99%; bends SbO₆ groups"}, {"frequency_cm-1": 354, "symmetry": "Bu", "allowed_in": "infrared", "gruneisen_parameter": 1.18, "slope_cm-1_per_GPa": 3.0, "kinetic_energy_and_motion": "O 67%, Sb 31%; bends SbO₆ groups"}, {"frequency_cm-1": 367, "symmetry": "Bg", "allowed_in": "Raman", "gruneisen_parameter": 1.08, "slope_cm-1_per_GPa": 2.9, "kinetic_energy_and_motion": "O 98%; bends SbO₆ groups"}, {"frequency_cm-1": 374, "symmetry": "Bu", "allowed_in": "infrared", "gruneisen_parameter": 0.73, "slope_cm-1_per_GPa": 2.0, "kinetic_energy_and_motion": "O 69%, Sb 25%; bends SbO₆ groups"}, {"frequency_cm-1": 381, "symmetry": "Au", "allowed_in": "infrared", "gruneisen_parameter": 0.84, "slope_cm-1_per_GPa": 2.4, "kinetic_energy_and_motion": "O 67%, Sb 27%; bends SbO₆ groups"}, {"frequency_cm-1": 394, "symmetry": "Bg", "allowed_in": "Raman", "gruneisen_parameter": 0.89, "slope_cm-1_per_GPa": 2.6, "kinetic_energy_and_motion": "O 99%; bends SbO₆ groups"}, {"frequency_cm-1": 400, "symmetry": "Ag", "allowed_in": "Raman", "gruneisen_parameter": 0.98, "slope_cm-1_per_GPa": 2.9, "kinetic_energy_and_motion": "O 100%; bends SbO₆ groups"}, {"frequency_cm-1": 402, "symmetry": "Ag", "allowed_in": "Raman", "gruneisen_parameter": 0.98, "slope_cm-1_per_GPa": 2.9, "kinetic_energy_and_motion": "O 100%; bends SbO₆ groups"}, {"frequency_cm-1": 433, "symmetry": "Bg", "allowed_in": "Raman", "gruneisen_parameter": 1.03, "slope_cm-1_per_GPa": 3.3, "kinetic_energy_and_motion": "O 100%; bends SbO₆ groups"}, {"frequency_cm-1": 448, "symmetry": "Au", "allowed_in": "infrared", "gruneisen_parameter": 0.83, "slope_cm-1_per_GPa": 2.7, "kinetic_energy_and_motion": "O 79%, Sb 16%; bends SbO₆ groups"}, {"frequency_cm-1": 545, "symmetry": "Ag", "allowed_in": "Raman", "gruneisen_parameter": 1.75, "slope_cm-1_per_GPa": 7.0, "kinetic_energy_and_motion": "O 100%; stretches Sb–O antisymmetrically"}, {"frequency_cm-1": 553, "symmetry": "Bg", "allowed_in": "Raman", "gruneisen_parameter": 1.66, "slope_cm-1_per_GPa": 6.7, "kinetic_energy_and_motion": "O 100%; stretches Sb–O antisymmetrically"}, {"frequency_cm-1": 555, "symmetry": "Ag", "allowed_in": "Raman", "gruneisen_parameter": 1.7, "slope_cm-1_per_GPa": 6.9, "kinetic_energy_and_motion": "O 100%; stretches Sb–O antisymmetrically"}, {"frequency_cm-1": 569, "symmetry": "Bu", "allowed_in": "infrared", "gruneisen_parameter": 1.63, "slope_cm-1_per_GPa": 6.8, "kinetic_energy_and_motion": "O 95%; stretches Sb–O antisymmetrically"}, {"frequency_cm-1": 570, "symmetry": "Au", "allowed_in": "infrared", "gruneisen_parameter": 1.69, "slope_cm-1_per_GPa": 7.0, "kinetic_energy_and_motion": "O 93%; stretches Sb–O antisymmetrically"}, {"frequency_cm-1": 575, "symmetry": "Au", "allowed_in": "infrared", "gruneisen_parameter": 1.67, "slope_cm-1_per_GPa": 7.0, "kinetic_energy_and_motion": "O 94%; stretches Sb–O antisymmetrically"}, {"frequency_cm-1": 580, "symmetry": "Bu", "allowed_in": "infrared", "gruneisen_parameter": 1.68, "slope_cm-1_per_GPa": 7.1, "kinetic_energy_and_motion": "O 95%; stretches Sb–O antisymmetrically"}, {"frequency_cm-1": 590, "symmetry": "Au", "allowed_in": "infrared", "gruneisen_parameter": 1.52, "slope_cm-1_per_GPa": 6.6, "kinetic_energy_and_motion": "O 94%; stretches Sb–O antisymmetrically"}, {"frequency_cm-1": 592, "symmetry": "Bu", "allowed_in": "infrared", "gruneisen_parameter": 1.51, "slope_cm-1_per_GPa": 6.5, "kinetic_energy_and_motion": "O 94%; stretches Sb–O antisymmetrically"}, {"frequency_cm-1": 668, "symmetry": "Bg", "allowed_in": "Raman", "gruneisen_parameter": 1.29, "slope_cm-1_per_GPa": 6.3, "kinetic_energy_and_motion": "O 99%; stretches Sb–O antisymmetrically"}, {"frequency_cm-1": 709, "symmetry": "Bg", "allowed_in": "Raman", "gruneisen_parameter": 1.21, "slope_cm-1_per_GPa": 6.3, "kinetic_energy_and_motion": "O 100%; stretches Sb–O symmetrically"}, {"frequency_cm-1": 718, "symmetry": "Ag", "allowed_in": "Raman", "gruneisen_parameter": 1.21, "slope_cm-1_per_GPa": 6.4, "kinetic_energy_and_motion": "O 100%; stretches Sb–O symmetrically"}], "bulk_modulus_GPa": 137, "percent_change_of_axes_for_1_percent_of_volume": {"a": 0.33, "b": 0.31, "c": 0.34}}, "ground_state": {"method": "r²SCAN", "program": "our DFT code", "energy_above_hull_meV_per_atom": 0, "magnetic_order_without_4f_moments": "none"}, "notes_on_the_results": {"notes": ["A separate calculation of its harmonic spectrum, by frozen waves, found no imaginary mode at its own wavevectors.", "The remaining notes are on the crystal's structure and ground state.", "Learned potentials relaxed some other structures of this formula and put them higher, and DFT didn't calculate them, so one may still be lower."]}, "run_times": {"this_property": ["Our DFT code, r²SCAN relaxation in a fixed cell, 7 runs (20 atoms, 140 k-points): from 16 s (1 step) to 29 s (4 steps) on 16 vCPUs (AMD EPYC), summing to 2.8 min.", "Our DFT code, r²SCAN DFPT Γ-point phonons with their ground state, 3 runs (20 atoms, 36 k-points): 9.5 to 12 min each on 16 vCPUs (Intel Xeon), summing to 32 min.", "Together these used 9.3 vCPU-hours."]}}